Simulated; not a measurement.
{"formula": "Sr3FeSbO7", "space_group": "I4mm", "property": "phonon spectrum", "method": {"name": "harmonic phonons by finite displacements in r²SCAN+U", "program": "Our DFT code for the forces and phonopy 4.13 for the interpolation, with our own scripts for the force constants and sums", "known_error": "In our tests of r²SCAN, 11 of 136 crystals with a measured structure had an imaginary mode, and in 7 crystals whose lowest mode was at 20i to 73i cm⁻¹, VASP's lay within 9 cm⁻¹ of it."}, "notes": ["The force constants are from frozen waves at 5 distinct wavevectors, on a superlattice that is at least 7 Å across.", "Its magnetic state has less symmetry than its space group, as has any distortion that comes with it, which can split modes, and where it makes two kinds of one named point, the softer is listed.", "The LO–TO splitting is from Born charges and ε∞ found by perturbation theory in our DFT code with PBEsol+U, on the crystal as relaxed in PBEsol+U, with a U of 3.5 eV on Fe, so the longitudinal modes and the highest frequency are less sure than the rest.", "The optical frequencies at Γ are without the shift of the longitudinal modes.", "The zone's boundary is listed only where a wave doubles the cell.", "The dispersion's lines are in the reciprocal axes of the conventional cell, and run from Γ up to the wave that doubles the primitive cell. A point with * is interpolated, which is least sure for the lowest branches, and can make a real mode imaginary. At ζ = 0 the longitudinal modes have their shift for that direction. On a superlattice under 10 Å across, a low mode with * can be off by half or more, as one was in our test of HfVGe. The moments make some equivalent directions unlike. Each line is only one of those, and its indices don't say which.", "A negative frequency is an imaginary one.", "Wavevectors q are in the reciprocal axes of the conventional cell.", "The values leave out spin–orbit coupling.", "The remaining notes are on the crystal's structure and ground state.", "In our tests on oxides, the gap in r²SCAN with a U missed measured ones by 0.5 eV on average, and was about as often too wide as too narrow.", "r²SCAN+U can choose the wrong magnetic order, or give one to a crystal that really has none."], "caution": "Some of these results are doubtful; see the notes after them.", "structure": {"cell": {"a": 3.942, "c": 21.156}, "sites": [["Sr", "2a", 0, 0, 0], ["Sr", "2a", 0, 0, 0.1647], ["Sr", "2a", 0, 0, 0.3718], ["Fe", "2a", 0, 0, 0.5752], ["Sb", "2a", 0, 0, 0.7806], ["O", "2a", 0, 0, 0.4826], ["O", "2a", 0, 0, 0.6905], ["O", "2a", 0, 0, 0.8748], ["O", "4b", 0, 0.5, 0.085], ["O", "4b", 0, 0.5, 0.2858]], "relaxed_in": "r²SCAN+U (U = 2.5 eV on Fe)", "starting_structure": "a calculated one, made by putting other elements into a structure from the Materials Project or the Crystallography Open Database and relaxing it with the learned potential PET-OMat"}, "values": {"has_imaginary_modes": true, "most_imaginary_frequency_cm-1": -104, "most_imaginary_at": "q = (1/2, 1/2, 0)", "highest_frequency_cm-1": 850, "optical_frequencies_at_gamma_cm-1": [69, 69, 97, 97, 112, 131, 131, 152, 152, 168, 189, 210, 227, 227, 234, 234, 252, 266, 266, 271, 285, 285, 296, 296, 342, 436, 551, 551, 578, 603, 720, 743, 743], "highest_longitudinal_frequency_at_gamma_cm-1": 790, "frequencies_at_zone_boundary_cm-1": {"q = (1/2, 1/2, 0)": [-104, -70, -56, 100, 102, 116, 117, 118, 137, 140, 150, 151, 154, 180, 196, 218, 227, 243, 252, 329, 330, 358, 358, 376, 377, 390, 391, 391, 422, 468, 515, 522, 644, 655, 709, 850], "q = (1/2, 0, 1/2)": [-30, 93, 94, 102, 106, 111, 125, 126, 131, 142, 162, 168, 175, 203, 216, 246, 248, 258, 262, 268, 294, 294, 312, 329, 340, 357, 405, 426, 447, 524, 531, 540, 617, 691, 745, 814], "q = (0, 0, 1)": [48, 48, 48, 48, 77, 91, 99, 99, 131, 131, 152, 152, 184, 192, 221, 225, 225, 236, 236, 251, 266, 266, 271, 285, 285, 296, 296, 407, 459, 551, 551, 603, 649, 741, 743, 743]}, "dispersion_cm-1": {"(ζ, 0, 0)": {"ζ = 0": [0, 0, 0, 69, 71, 97, 98, 112, 131, 136, 152, 168, 177, 189, 210, 227, 228, 234, 234, 252, 266, 271, 274, 285, 289, 296, 342, 419, 436, 551, 578, 592, 603, 720, 743, 790], "ζ = 1/2*": [-29, 93, 95, 102, 106, 110, 125, 126, 130, 142, 162, 168, 176, 201, 216, 246, 248, 258, 262, 268, 294, 294, 311, 330, 340, 357, 405, 425, 447, 524, 531, 540, 617, 691, 745, 814], "ζ = 1": [48, 48, 48, 48, 77, 91, 99, 99, 131, 131, 152, 152, 184, 192, 221, 225, 225, 236, 236, 251, 266, 266, 271, 285, 285, 296, 296, 407, 459, 551, 551, 603, 649, 741, 743, 743]}, "(ζ, ζ, 0)": {"ζ = 0": [0, 0, 0, 69, 71, 97, 98, 112, 131, 136, 152, 168, 177, 189, 210, 227, 228, 234, 234, 252, 266, 271, 274, 285, 289, 296, 342, 419, 436, 551, 578, 592, 603, 720, 743, 790], "ζ = 1/4*": [71, 87, 89, 99, 104, 109, 117, 137, 137, 145, 155, 158, 175, 185, 196, 215, 221, 228, 230, 288, 295, 303, 311, 327, 347, 352, 376, 404, 442, 490, 528, 550, 636, 702, 708, 832], "ζ = 1/2": [-104, -70, -56, 100, 102, 116, 117, 118, 137, 140, 150, 151, 154, 180, 196, 218, 227, 243, 252, 329, 330, 358, 358, 376, 377, 390, 391, 391, 422, 468, 515, 522, 644, 655, 709, 850]}, "(0, 0, ζ)": {"ζ = 0": [0, 0, 0, 69, 69, 97, 97, 131, 131, 138, 152, 152, 169, 189, 224, 227, 227, 234, 234, 252, 266, 266, 271, 285, 285, 296, 296, 403, 455, 551, 551, 602, 646, 736, 743, 743], "ζ = 1/2*": [26, 26, 42, 63, 63, 98, 98, 119, 131, 131, 152, 152, 179, 189, 223, 226, 226, 235, 235, 252, 266, 266, 271, 285, 285, 296, 296, 405, 457, 551, 551, 602, 647, 739, 743, 743], "ζ = 1": [48, 48, 48, 48, 77, 91, 99, 99, 131, 131, 152, 152, 184, 192, 221, 225, 225, 236, 236, 251, 266, 266, 271, 285, 285, 296, 296, 407, 459, 551, 551, 603, 649, 741, 743, 743]}}, "density_of_states": {"bin_width_cm-1": 50, "percent_of_modes": [1, 8, 17, 12, 12, 8, 9, 6, 5, 2, 6, 1, 3, 2, 4, 0, 2, 0], "percent_imaginary": 1.4}, "mean_frequency_cm-1": null, "zero_point_energy_meV_per_atom": null, "vibrational_entropy_J_per_K_mol_atoms": null, "isochoric_heat_capacity_J_per_K_mol_atoms": null}, "ground_state": {"method": "r²SCAN+U", "program": "our DFT code", "energy_above_hull_meV_per_atom": 36, "magnetic_order": "antiferromagnetic"}, "notes_on_the_results": {"notes": ["There are imaginary modes at 3 of the 5 wavevectors that were calculated. The lowest calculated mode is 104i cm⁻¹ at q = (1/2, 1/2, 0). It has 100% of its kinetic energy on O, and moves the atoms mostly perpendicular to c. O moves furthest. So the crystal would distort at 0 K, unless zero-point motion prevents it. Heat can make such a structure stable, which harmonic phonons can't show.", "The sums over the modes don't count as values, since they need every mode to be real. With every imaginary mode, which is 1.4% of all, taken as a real one of the same size, the sums over the zone give a mean frequency of 300 cm⁻¹, a zero-point energy of 55.8 meV per atom, and at 298 K an entropy of 24.1 and a heat capacity of 20.4 J/(K·mol of atoms).", "The forces are those of its calculated antiferromagnetic order at 0 K."]}, "run_times": {"this_property": ["Our DFT code, r²SCAN+U single point, 97 runs (spin-polarised): from 15 s (24 atoms, 96 k-points) to 57 s (48 atoms, 48 k-points) on 16 vCPUs (AMD EPYC), summing to 63 min.", "Our DFT code, PBEsol+U single point (24 atoms, 32 k-points, spin-polarised): 18 s on 4 vCPUs (AMD EPYC).", "Our DFT code, PBEsol+U single point (24 atoms, 189 k-points, spin-polarised): 20 s on 16 vCPUs (AMD EPYC).", "Our DFT code, PBEsol+U relaxation (24 atoms, 32 k-points, spin-polarised, 7 steps): 17 s on 16 vCPUs (AMD EPYC).", "Our DFT code, PBEsol+U single point with band energies, 2 runs (24 atoms, 189 k-points, spin-polarised): 24 s (bands at 22 k-points) and 33 s (bands at 44 k-points) on 16 vCPUs (AMD EPYC).", "Our DFT code, PBEsol+U DFPT permittivity and Born charges with their ground state (24 atoms, 48 k-points, further k-points of its own for the field's response, spin-polarised): 51 s on 16 vCPUs (AMD EPYC).", "phonopy, phonon spectrum and thermal properties from given force constants (12 atoms): 4 s on 4 vCPUs (AMD EPYC).", "phonopy, phonon density of states from given force constants (12 atoms): 3 s on 4 vCPUs (AMD EPYC).", "phonopy, phonon dispersion from given force constants (12 atoms): 1 s on 4 vCPUs (AMD EPYC).", "Together these used 17 vCPU-hours."]}}